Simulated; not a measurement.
{"formula": "Ti10Sn3Bi3", "space_group": "P-62m", "property": "orbital make-up of the electronic states", "method": {"name": "r²SCAN, with Löwdin's projections of the states", "program": "our DFT code", "known_error": "In our tests on 61 crystals, our DFT code and VASP agreed within 0.05 eV on a centre and 1 point on a share nine times in ten, but another choice of orbitals often changes a share by 10 to 60% of itself, and typically moves a centre by 0.1 eV, or by 0.3 for an early metal's d and 0.7 for a metal's p."}, "notes": ["Our DFT code projects the states on free atoms' orbitals, made orthogonal by Löwdin's method, and our own script averages over energy, so counts and shares are approximate.", "A shell's centre is the mean energy of the middle 80% of its filled states, over all its element's atoms, and its marks are the means around their 10% and 90% points. Its count includes its share of the bonds, so a formally empty shell has one too.", "Energies are from the Fermi level, and states are counted down to −17 eV. A shell may have gaps between its marks, so its centre is a mean and needn't be a level. Weight in a distant band can pull a mark far out, and the centre too.", "Densities of states are of both spins, and are converged to about 5%, except beside narrow peaks and in dips. Those at the Fermi level are averaged over about 0.1 eV, so beside a steep edge they take in its tail.", "The rest of the states lies in shells that aren't named, such as most elements' outer s, or in no orbital, as between the atoms. Most metals' empty p shells aren't projected on, so their neighbours' counts and shares take in part of that weight.", "These states are calculated without spin–orbit coupling, which would split Bi 6p and Sn 5p."], "caution": "The crystal's structure or ground state is in some doubt; see the notes after the results.", "values": {"filled_shells": {"Ti 3d": {"electrons_per_atom": 3.0, "centre_eV": -1.42, "lower_mark_eV": -4.2, "upper_mark_eV": -0.3}, "Sn 5s": {"electrons_per_atom": 1.4, "centre_eV": -8.16, "lower_mark_eV": -9.1, "upper_mark_eV": -4.9}, "Sn 5p": {"electrons_per_atom": 3.2, "centre_eV": -3.05, "lower_mark_eV": -5.4, "upper_mark_eV": -1.5}, "Bi 6s": {"electrons_per_atom": 1.6, "centre_eV": -12.14, "lower_mark_eV": -12.7, "upper_mark_eV": -8.6}, "Bi 6p": {"electrons_per_atom": 3.7, "centre_eV": -3.83, "lower_mark_eV": -6.0, "upper_mark_eV": -1.9}}, "states_at_the_fermi_level_per_eV_per_atom": 0.59, "mean_states_per_eV_per_atom_in_ranges_from_the_fermi_level": {"−1.5 to 0 eV": 0.85, "−0.3 to 0 eV": 0.64, "0 to 0.3 eV": 0.84, "0 to 1.5 eV": 1.18}, "shares_at_the_fermi_level_percent": {"Ti 3d": 91, "Sn 5p": 2, "Bi 6p": 1, "the rest": 5}, "states_at_the_fermi_level_per_eV_per_atom_of_its_element": {"Ti 3d": 0.86, "Sn 5s": 0.004, "Sn 5p": 0.058, "Bi 6s": 0.004, "Bi 6p": 0.046}}, "structure": {"cell": {"a": 8.146, "c": 5.475}, "sites": [["Ti", "3f", 0.2602, 0, 0], ["Ti", "3g", 0.7846, 0, 0.5], ["Ti", "4h", "1/3", "2/3", 0.2403], ["Sn", "3f", 0.6212, 0, 0], ["Bi", "3g", 0.4014, 0, 0.5]], "relaxed_in": "r²SCAN", "starting_structure": "a calculated one from the Alexandria database"}, "ground_state": {"method": "r²SCAN", "program": "our DFT code", "energy_above_hull_meV_per_atom": 53, "magnetic_order": "ferromagnetic", "kind_of_order_is_decided_in_this_method": false}, "notes_on_the_results": {"notes": ["Within 1.5 eV of the Fermi level the density of states, per eV and atom and averaged over about 0.1 eV, is highest (1.83) at the upper end of that range. Within 1.5 eV of the Fermi level it is lowest (0.56) at −0.10 eV.", "The remaining notes are on the crystal's structure and ground state.", "The magnetic order is undecided, since the lowest states are too close to rank with confidence. DFT often gives a metal weak moments that the real one lacks, so this one's may not be real."]}, "run_times": {"this_property": ["Our DFT code, r²SCAN single point with density of states (16 atoms, 175 k-points, 1,200-point k-mesh for the density of states, spin-polarised): 99 s on 16 vCPUs (AMD EPYC)."]}}